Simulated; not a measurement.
{"formula": "GeO2", "space_group": "I-4m2", "property": "large polarons", "method": {"name": "r²SCAN, by Fröhlich's model and Feynman's solution of it, from the band masses, the Born charges and the vibrations at Γ", "program": "dft", "known_error": "In our tests on six simple semiconductors and halides, the electrons' coupling lay within 20% of the value that follows from measurements in five (listed by Devreese, arXiv:cond-mat/0004497) and was half of it in CuCl (whose measured phonon we took from memory), and holes, edges of d or f bands and compounds of Pb, Bi or Po weren't tested."}, "notes": ["Masses are in electron masses, at the polar phonons' energy from each band edge, and α is the Fröhlich coupling. The model leaves out short-range forces, which can trap a carrier whatever its α.", "Here k is in the reciprocal vectors of the cell that is given.", "The remaining notes are on the crystal's structure and ground state.", "The gap in r²SCAN is typically 20 to 30% too narrow, by our tests."], "caution": "Some of these results are doubtful; see the notes after them.", "values": {"electron_frohlich_coupling": 1.98, "electron_polaron_binding_meV": 137, "electron_polaron_mass_m_e": 0.75, "hole_frohlich_coupling": 6.6, "hole_polaron_binding_meV": null, "hole_polaron_mass_m_e": null, "mean_longitudinal_polar_phonon_meV": 67}, "structure": {"cell": {"a": 9.017, "c": 5.05}, "sites": [["Ge", "8g", 0.175, 0.175, 0], ["O", "8h", 0.1937, 0.6937, 0.25], ["O", "8i", 0.1967, 0, 0.1439]], "relaxed_in": "r²SCAN", "starting_structure": "a calculated one from the Alexandria database"}, "ground_state": {"method": "r²SCAN", "program": "dft", "energy_above_hull_meV_per_atom": 86, "magnetic_order": "none"}, "notes_on_the_results": {"notes": ["ε∞ is 2.50 and ε₀ is 4.66, and 1/ε∞ − 1/ε₀, as a mean over directions, is 0.186. The longitudinal polar modes that screen most lie between 40 and 119 meV.", "Electrons, at Γ: the conductivity mass is 0.52, and α uses ⟨√m⟩² = 0.52. Summed over the polar modes, α is 1.98, and with a mean phonon of 67 meV the length √(ħ/2mω) is 10.5 Å. The polaron is bound by 137 meV, and its mass is 0.75.", "Holes, at Γ: the conductivity mass is 5.7, and α uses ⟨√m⟩² = 5.8. Summed over the polar modes, α is 6.60, and with a mean phonon of 67 meV the length √(ħ/2mω) is 3.1 Å. The polaron is bound by 507 meV, and its mass is 60. The polaron's binding and mass count as no value, since so strongly coupled a carrier may well trap itself and hop, which a large polaron's model doesn't describe. Another valley at a point near k = (0.52, 0.4, 0.47), 0.10 eV further from the gap, is left out.", "The lowest vibration at Γ, at 17 cm⁻¹, is too near zero to tell whether the crystal would distort.", "The remaining notes are on the crystal's structure and ground state.", "The crystal's relaxation began in space group I-4 with 12 atoms in the primitive cell, and ended within 0.03 Å of the higher symmetry of space group I-4m2.", "The crystal lies 86 meV per atom above another structure of this formula, one from the Materials Project in space group P4_2/mnm."]}, "run_times": {"this_property": ["r²SCAN DFPT Γ-point phonons, permittivity and Born charges with their ground state (12 atoms, 45 k-points, further k-points of its own for the field's response): 14 s on 16 vCPUs (AMD EPYC).", "r²SCAN single point with band energies, 4 runs (12 atoms, 45 k-points): from 5 s (bands at 9 k-points) to 10 s (bands at 49 k-points) on 4 vCPUs (AMD EPYC), summing to 26 s.", "Together these used 5.5 vCPU-minutes."]}}